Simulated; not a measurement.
{"formula": "Sr6Pd2Zn", "space_group": "P-31m", "property": "Bader charges", "method": {"name": "r²SCAN, with Bader's analysis of the density", "program": "our DFT code", "known_error": "In our tests on over 100 crystals, our DFT code's and VASP's mean charges of an element differed by 0.01 e in the median, and by about 0.3 e at most, in perchlorates, where our DFT code's match a calculation with all the electrons."}, "notes": ["A Bader charge is not an oxidation state: in a salt it's usually smaller, and in an alloy it also counts how the atoms share the space.", "Our own script averages the atoms' charges, and gives any maximum of the density on a bond between two like atoms of a non-metal or metalloid to those atoms.", "Electrons between the atoms, as in an electride, count as an atom's unless the density has a maximum there."], "values": {"mean_charges_e": {"Sr": 1.12, "Pd": -2.12, "Zn": -2.49}, "mean_basin_volumes_Å3": {"Sr": 30.6, "Pd": 52.8, "Zn": 76.7}}, "structure": {"cell": {"a": 7.629, "c": 7.261}, "sites": [["Sr", "6k", 0.3429, 0, 0.2373], ["Pd", "2c", "1/3", "2/3", 0], ["Zn", "1b", 0, 0, 0.5]], "relaxed_in": "r²SCAN", "starting_structure": "a calculated one from the Alexandria database"}, "ground_state": {"method": "r²SCAN", "program": "our DFT code", "energy_above_hull_meV_per_atom": 53, "magnetic_order": "none"}, "run_times": {"this_property": ["Our DFT code, r²SCAN single point with Bader charges (9 atoms, 7×7×7 k-mesh): 53 s on 4 vCPUs (Intel Xeon)."]}}